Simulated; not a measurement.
{"formula": "V4GaC2S", "space_group": "P-6m2", "property": "Bader charges", "method": {"name": "r²SCAN, with Bader's analysis of the density", "program": "our DFT code", "known_error": "In our tests on over 100 crystals, our DFT code's and VASP's mean charges of an element differed by 0.01 e in the median, and by about 0.3 e at most, in perchlorates, where our DFT code's match a calculation with all the electrons."}, "notes": ["Sites are numbered by element in the order of the structure's list, and are given only where an element's atoms differ by 0.05 e or more.", "A Bader charge is not an oxidation state: in a salt it's usually smaller, and in an alloy it also counts how the atoms share the space.", "Our own script averages the atoms' charges, and gives any maximum of the density on a bond between two like atoms of a non-metal or metalloid to those atoms.", "Electrons between the atoms, as in an electride, count as an atom's unless the density has a maximum there."], "values": {"mean_charges_e": {"V": 1.34, "Ga": -0.62, "C": -1.79, "S": -1.15}, "charges_of_unlike_sites_e": {"V1": 1.43, "V2": 1.25}, "mean_basin_volumes_Å3": {"V": 8.8, "Ga": 18.7, "C": 10.9, "S": 16.1}}, "structure": {"cell": {"a": 3.018, "c": 11.665}, "sites": [["V", "2g", 0, 0, 0.359], ["V", "2h", "1/3", "2/3", 0.1778], ["Ga", "1a", 0, 0, 0], ["C", "2i", "2/3", "1/3", 0.2643], ["S", "1d", "1/3", "2/3", 0.5]], "relaxed_in": "r²SCAN", "starting_structure": "a calculated one from the Open Quantum Materials Database"}, "ground_state": {"method": "r²SCAN", "program": "our DFT code", "energy_above_hull_meV_per_atom": 73, "magnetic_order": "none"}, "run_times": {"this_property": ["Our DFT code, r²SCAN single point with Bader charges (8 atoms, 1,280 k-points): 16 s on 4 vCPUs (AMD EPYC)."]}}